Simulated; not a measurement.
{"formula": "HfNbSi", "space_group": "P4/nmm", "property": "relaxed structure and formation energy", "method": {"name": "r²SCAN", "program": "dft", "known_error": "On alloys and other crystals with few anions or none in our tests, it missed measured formation enthalpies by 0.05 eV per atom and volumes by 1.5% on average. Its competing phases and elements may have used any of our builds. Put on one zero, their energies agreed within 0.13 meV per atom in nine of ten, but about one magnetic run in fifty ended in another state."}, "notes": ["A learned potential took the relaxation's first steps, and DFT finished it. No distortion of lower symmetry was looked for, except any that an order of spins or orbitals brings, so the crystal may be unstable against one.", "The values with spin–orbit coupling rest on a further run, with no atom moved. All the others leave it out.", "The hull is built from a list of measured and predicted phases of these elements, in the same method. Most of those were relaxed by a learned potential and then loosely by DFT, which in a few left the potential's cell as it was.", "In our tests the cohesive energies of 22 transition metals missed by 0.4 eV per atom on average, and a compound carries its elements' errors in proportion.", "The states at the Fermi level are averaged over about 0.1 eV.", "The formation energy is relative to hcp Hf, bcc Nb and diamond Si."], "values": {"formation_energy_eV_per_atom": -0.739, "energy_above_hull_meV_per_atom": 31, "cohesive_energy_eV_per_atom": 6.56, "band_gap_eV": 0.0, "states_at_fermi_level_per_eV_per_atom": 0.4, "unenhanced_sommerfeld_coefficient_mJ_per_K2_per_mol_of_atoms": 0.93, "density_g_per_cm3": 9.35, "volume_Å3_per_atom": 17.72, "magnetic_order": "none", "formation_energy_with_spin_orbit_eV_per_atom": -0.74, "band_gap_with_spin_orbit_eV": 0.0, "states_at_fermi_level_with_spin_orbit_per_eV_per_atom": 0.4, "dimensions_of_bonding": 3, "is_polar": false, "nearest_neighbours_Å": {"Nb–Nb": 2.68, "Nb–Si": 2.72, "Hf–Si": 2.75}, "neighbours": {"Hf": "5 Si (1 at 2.75 and 4 at 2.78 Å), 4 Nb at 3.29 Å and 4 Hf at 3.35 Å", "Nb": "4 Nb at 2.68 Å, 4 Si at 2.72 Å and 4 Hf at 3.29 Å [distorted cuboctahedron]", "Si": "4 Nb at 2.72 Å and 5 Hf (1 at 2.75 and 4 at 2.78 Å)"}, "shortest_distances_of_other_pairs_Å": {"Si–Si": 3.79}, "lowest_mixture_of_other_formulas": [{"formula": "Hf2Si", "space_group": "I4/mcm", "share_of_atoms": 0.5, "formation_energy_eV_per_atom": -0.789, "structure_is_from": "the Materials Project"}, {"formula": "Nb5Si3", "space_group": "I4/mcm", "share_of_atoms": 0.444, "formation_energy_eV_per_atom": -0.738, "structure_is_from": "the Materials Project"}, {"formula": "Nb", "share_of_atoms": 0.056}], "energy_above_that_mixture_meV_per_atom": -16}, "structure": {"origin_choice": 2, "cell": {"a": 3.794, "c": 7.388}, "sites": [["Hf", "2c", 0.25, 0.25, 0.3639], ["Nb", "2a", 0.75, 0.25, 0], ["Si", "2c", 0.25, 0.25, 0.7366]], "relaxed_in": "r²SCAN", "before_relaxation": {"source": "a calculated one, made by putting other elements into a structure from the Materials Project or the Crystallography Open Database and relaxing it with the learned potential PET-OMat", "space_group": "P4/nmm", "origin_choice": 2, "cell": {"a": 3.808, "c": 7.438}, "sites": [["Hf", "2c", 0.25, 0.25, 0.3627], ["Nb", "2a", 0.75, 0.25, 0], ["Si", "2c", 0.25, 0.25, 0.7348]]}}, "notes_on_the_results": {"notes": ["The crystal lies 31 meV per atom above another structure of this formula, one from OQMD in space group Pnma. That structure has a formation energy of −0.770 eV per atom and 17.6 Å³ per atom, and is listed with 12 atoms in its primitive cell. On its own mesh of k-points, that structure's gap is zero in r²SCAN.", "The relaxed crystal is itself among the listed phases, one built by analogy with a form of HfVSi.", "No lower state came from starting with parallel spins."]}, "run_times": {"relaxation_and_ground_state": ["The learned potential PET-MAD, first guess at the structure, which DFT may not use (6 atoms): 15 s on 4 vCPUs (AMD EPYC).", "r²SCAN single point, 5 runs (6 atoms): from 5 s (100 k-points, spin-polarised) to 12 s (810 k-points) on 4 vCPUs, summing to 40 s.", "r²SCAN relaxation (6 atoms, 384 k-points, 6 steps): 7 s on 4 vCPUs (AMD EPYC 9R45).", "r²SCAN single point with band energies (6 atoms, 432 k-points, bands at 205 k-points): 26 s on 4 vCPUs (Intel Xeon Platinum 8259CL).", "r²SCAN single point with density of states (6 atoms, 216 k-points, 1,728-point k-mesh for the density of states): 17 s on 4 vCPUs (Intel Xeon 6975P-C).", "r²SCAN+SOC single point with density of states (6 atoms, 216 k-points, 1,728-point k-mesh for the density of states): 40 s on 4 vCPUs (Intel Xeon 6975P-C).", "Together these used 9.7 vCPU-minutes."]}}